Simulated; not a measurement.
{"formula": "CuZn6Ga", "space_group": "P4/mmm", "property": "electric field gradients and quadrupole couplings", "method": {"name": "r²SCAN", "program": "dft", "known_error": "In our tests on 74 crystals, 83 quadrupole couplings of various elements lay typically 10% from the measured ones, and within 25% four times in five, though small ones can be far off."}, "notes": ["The gradients are for atoms at rest. Vzz is the tensor's principal value of largest size. A coupling is the size of eQVzz/h, for the isotope's tabulated quadrupole moment Q (Stone, IAEA, INDC(NDS)-0833, 2021). A site's number counts its element's sites in the structure's order."], "caution": "Some of these results are doubtful; see the notes after them.", "values": {"sites": {"Cu": {"Vzz_1e21_V_per_m2": -0.69, "asymmetry": 0.0, "Vzz_axis": "along c", "isotope": "63Cu", "quadrupole_coupling_size_MHz": 3.68, "highest_NQR_line_MHz": 1.84}, "Zn1": {"Vzz_1e21_V_per_m2": 0.76, "asymmetry": 0.0, "isotope": "67Zn", "quadrupole_coupling_size_MHz": 2.24, "highest_NQR_line_MHz": 0.672}, "Zn2": {"Vzz_1e21_V_per_m2": null}, "Zn3": {"Vzz_1e21_V_per_m2": -0.41, "asymmetry": 0.96, "isotope": "67Zn", "quadrupole_coupling_size_MHz": 1.22, "highest_NQR_line_MHz": 0.326}, "Ga": {"Vzz_1e21_V_per_m2": 1.93, "asymmetry": 0.0, "isotope": "69Ga", "quadrupole_coupling_size_MHz": 7.96, "highest_NQR_line_MHz": 3.98}}}, "structure": {"cell": {"a": 3.823, "c": 7.74}, "sites": [["Cu", "1a", 0, 0, 0], ["Zn", "1c", 0.5, 0.5, 0], ["Zn", "1d", 0.5, 0.5, 0.5], ["Zn", "4i", 0, 0.5, 0.2382], ["Ga", "1b", 0, 0, 0.5]], "relaxed_in": "r²SCAN", "starting_structure": "a calculated one from the Alexandria database"}, "ground_state": {"method": "r²SCAN", "program": "dft", "energy_above_hull_meV_per_atom": 74, "magnetic_order": "none"}, "notes_on_the_results": {"notes": ["In 10²¹ V/m², Vzz comes out as +0.17 (asymmetry 0.00) at Zn2. That isn't given as a value, since it changes much with the k-points.", "At Cu, a coarser mesh of k-points changes the gradient by 10%.", "By Löwdin's projections, Cu's d orbitals hold 9.82 electrons, and dxy + dx²−y² − (dxz + dyz)/2 − dz² is 0.00, with z along the axis of Vzz. These counts move charge from anions to cations, so they compare only between sites with like neighbours, and to about 0.03 electron. A positive imbalance makes Vzz more positive, but uneven p orbitals, which aren't counted, often outweigh it.", "At Zn1, Zn3 and Ga, a coarser mesh of k-points may change the gradient by up to a quarter, or by 0.04 × 10²¹ V/m² where it is small.", "Where the asymmetry is near 1, Vzz's sign and axis say little."]}, "run_times": {"this_property": ["r²SCAN single point with electric field gradients (8 atoms, 3,388 k-points): 16 s on 16 vCPUs (Intel Xeon).", "r²SCAN single point with electric field gradients (8 atoms, 1,620 k-points): 50 s on 4 vCPUs (Intel Xeon).", "r²SCAN single point (8 atoms, 810 k-points): 38 s on 4 vCPUs (Intel Xeon).", "Together these used 10 vCPU-minutes."]}}